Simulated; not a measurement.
{"formula": "AgIrSbO6", "space_group": "P-31c", "property": "relaxed structure and formation energy", "method": {"name": "r²SCAN", "program": "dft", "known_error": "On oxides and halides in our tests, it missed measured formation enthalpies by 0.07 eV per atom and volumes by 1% on average. Its competing phases and elements may have used any of our builds. Put on one zero, their energies agreed within 0.13 meV per atom in nine of ten, but about one magnetic run in fifty ended in another state."}, "notes": ["A learned potential took the relaxation's first steps, and DFT finished it. No distortion of lower symmetry was looked for, except any that an order of spins or orbitals brings, so the crystal may be unstable against one.", "The values with spin–orbit coupling rest on a further run, with no atom moved and the spins started along c. All the others leave it out.", "The hull is built from a list of measured and predicted phases of these elements, in the same method. Most of those were relaxed by a learned potential and then loosely by DFT, which in a few left the potential's cell as it was.", "In our tests the cohesive energies of 22 transition metals missed by 0.4 eV per atom on average, and a compound carries its elements' errors in proportion.", "The formation energy is relative to fcc Ag, fcc Ir, rhombohedral Sb and O₂ molecules.", "Our list of phases has no other structure of this formula, so none was compared.", "A non-collinear magnetic order, of which none was calculated, may be lower.", "Without a U, r²SCAN can turn an insulating oxide or halide with moments into a metal.", "The magnetic orders were compared without spin–orbit coupling, which is strong on Ir, and can change which is lowest.", "r²SCAN can give a metal moments that are too large, or that the real one lacks, and can choose the wrong order."], "caution": "Some of these results are doubtful; see the notes after them.", "structure": {"cell": {"a": 5.246, "c": 9.572}, "sites": [["Ag", "2b", 0, 0, 0], ["Ir", "2c", "1/3", "2/3", 0.25], ["Sb", "2d", "2/3", "1/3", 0.25], ["O", "12i", 0.0092, 0.3754, 0.1381]], "relaxed_in": "r²SCAN", "before_relaxation": {"source": "a calculated one from the Alexandria database", "space_group": "P-31c", "cell": {"a": 5.321, "c": 9.626}, "sites": [["Ag", "2b", 0, 0, 0], ["Ir", "2c", "1/3", "2/3", 0.25], ["Sb", "2d", "2/3", "1/3", 0.25], ["O", "12i", 0.0106, 0.3779, 0.1367]]}}, "values": {"formation_energy_eV_per_atom": -0.885, "energy_above_hull_meV_per_atom": 74, "cohesive_energy_eV_per_atom": 4.17, "band_gap_eV": 0.0, "states_at_fermi_level_per_eV_per_atom": 0.22, "unenhanced_sommerfeld_coefficient_mJ_per_K2_per_mol_of_atoms": 0.52, "density_g_per_cm3": 7.54, "volume_Å3_per_atom": 12.67, "magnetic_order": "antiferromagnetic", "kind_of_order_is_decided_in_this_method": true, "net_moment_μB_per_formula_unit": 0.0, "formation_energy_with_spin_orbit_eV_per_atom": -0.893, "band_gap_with_spin_orbit_eV": 0.0, "states_at_fermi_level_with_spin_orbit_per_eV_per_atom": 0.26, "dimensions_of_bonding": 3, "is_polar": false, "nearest_neighbours_Å": {"Ir–O": 1.94, "Sb–O": 2.01, "Ag–O": 2.35}, "neighbours": {"Ag": "6 O at 2.35 Å [AgO₆ octahedron]", "Ir": "6 O at 1.94 Å [IrO₆ octahedron, angles 81 to 94°]", "Sb": "6 O at 2.01 Å [SbO₆ octahedron, angles 78 to 94°]", "O": "1 Ir at 1.94 Å, 1 Sb at 2.01 Å (Ir–O–Sb 100°) and 1 Ag at 2.35 Å"}, "shortest_distances_of_other_pairs_Å": {"Ir–Sb": 3.03, "Ag–Ir": 3.86, "Ag–Sb": 3.86}, "lowest_mixture_of_other_formulas": [{"formula": "AgSbO3", "space_group": "Fd-3m", "share_of_atoms": 0.556, "formation_energy_eV_per_atom": -1.151, "structure_is_from": "the Materials Project"}, {"formula": "IrO2", "space_group": "P4_2/mnm", "share_of_atoms": 0.333, "formation_energy_eV_per_atom": -0.949, "structure_is_from": "the Materials Project"}, {"formula": "O2", "space_group": "C2/m", "share_of_atoms": 0.111, "formation_energy_eV_per_atom": -0.028, "structure_is_from": "the Materials Project"}], "energy_above_that_mixture_meV_per_atom": 74}, "notes_on_the_results": {"notes": ["The states at the Fermi level are averaged over about 0.1 eV. Its bands overlap so little that this average may be what gives it most of them, so they and the Sommerfeld coefficient are only rough.", "Through its 6 O, Ag shares corners with 6 Ir and 6 Sb. Through its 6 O, Ir shares edges with 3 Sb, and corners with 6 Ag. Through its 6 O, Sb shares edges with 3 Ir, and corners with 6 Ag.", "In its magnetic order, a distortion strains the crystal by up to 0.3% and shifts atoms by up to 0.02 Å, which is averaged out in the structure that is given.", "It has no gap, as the valence and conduction bands overlap, by at least 0.09 eV.", "With spin–orbit coupling any gap is at most 0.02 eV."]}, "run_times": {"relaxation_and_ground_state": ["The learned potential PET-MAD, first guess at the structure, which DFT may not use (18 atoms): 15 s on 4 vCPUs (AMD EPYC).", "r²SCAN single point, 5 runs (18 atoms): from 14 s (150 k-points, light settings) to 23 s (150 k-points, spin-polarised, light settings) on 4 vCPUs (AMD EPYC), summing to 1.7 min.", "r²SCAN single point, 14 runs (spin-polarised): from 8 s (18 atoms, 192 k-points, light settings) to 1.8 min (36 atoms, 192 k-points) on 16 vCPUs (AMD EPYC), summing to 6.6 min.", "r²SCAN relaxation, 4 runs (spin-polarised): from 23 s (18 atoms, 196 k-points, 7 steps) to 71 s (18 atoms, 180 k-points, 10 steps) on 16 vCPUs (AMD EPYC), summing to 3.5 min.", "r²SCAN single point with band energies, 3 runs (36 atoms, 192 k-points, spin-polarised): from 49 s (bands at 20 k-points) to 2.5 min (bands at 174 k-points) on 16 vCPUs (AMD EPYC), summing to 4.5 min.", "r²SCAN single point with density of states (36 atoms, 54 k-points, 432-point k-mesh for the density of states, spin-polarised): 63 s on 16 vCPUs (AMD EPYC).", "r²SCAN+SOC single point with density of states (36 atoms, 54 k-points, 432-point k-mesh for the density of states): 24 min on 16 vCPUs (AMD EPYC).", "r²SCAN+SOC single point with band energies (36 atoms, 54 k-points, bands at 15 k-points): 8.7 min on 16 vCPUs (AMD EPYC).", "Together these used 13 vCPU-hours."]}}